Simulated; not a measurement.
{"material": "amorphous SiO₂/largely crystalline HfO₂ with an oxide layer of 50% B and 50% Ra", "family": "dipole layers between amorphous silica and largely crystalline hafnia", "design": {"dopant": "Ra", "codopant": "B", "share": 50}, "added_cations_1e14_per_cm2": {"B": 3.63, "Ra": 3.63}, "method": "Learned potentials made this structure. NEP89 quenched the two films, and PET-MAD relaxed them, and then, with every mass set to 25 u, melted the middle of the stack at 5000 K, held it at 3200 K for 4.5 ps, cooled it to 1400 K in 9 ps and then to 100 K, and relaxed it. r²SCAN at 500 eV (PAW, Γ point, dipole correction) then relaxed it for up to 12 steps, towards 0.12 eV/Å. Atoms tagged 0 stayed where the potentials put them, and those tagged 2 moved as one body. The undoped stacks' and crystalline oxides' values were calculated beforehand in the DFT code, with the same PAW files. A threshold shift is the vacuum step of a blank, which is the same stack with a layer of HfO₂, less this stack's.", "check_against_measurements": "This method missed its check: for six elements, differences between mean shifts were 0.32 V off, where 0.25 was allowed and predicting no change gives 0.44. That supports a large change's direction, and not its size. The other quantities are unchecked. No measured shift was compared for B. No measured shift was compared for Ra.", "limits": "There is no silicon channel, gate metal or fixed charge, and the layer was put at the interface by hand. The potentials have no explicit long-range electrostatics. PET-MAD's energies favour large dipoles more than r²SCAN's do, so it probably exaggerates differences between layers. The slab's free faces can set its gap. The melt's height is fixed by an assumed volume for each oxide, which the added thickness mostly repeats.", "note": "This is one small glass. Its step scatters from glass to glass by 0.6 to 1.2 V, depending on the layer, so only the mean of many is a prediction. A state's shares are as the DFT code divides it among the atoms, and another division would give other shares.", "zero_of_the_shifts": "The blank only adds HfO₂ to HfO₂, which should shift nothing, yet its vacuum step lies 0.26 ± 0.05 V from that of the stack with no layer, for an unknown cause. So the zero of these shifts is unsure by about that much, and those from the blank were mostly more negative than the measured ones.", "threshold_shift_of_all_cells_V": {"mean": -0.933, "standard_error": 0.08, "cells": 128, "mean_from_the_stack_with_no_layer": -0.669}, "r2SCAN": {"vacuum_step_hafnia_less_silica_eV": 0.438, "slab_gap_eV": 3.585, "highest_filled_state_shares": {"O": 0.93, "Si": 0.0, "Hf": 0.04, "Ra": 0.02, "B": 0.01}, "lowest_empty_state_shares": {"O": 0.67, "Si": 0.32, "Hf": 0.0, "Ra": 0.01, "B": 0.01}, "threshold_shift_V": -1.855, "largest_force_left_eV_per_angstrom": 0.103, "dopants": {"B": {"effective_coordination_number": 2.72, "oxygen_bond_angstrom": 1.345, "share_of_its_oxygens_on_Si": 0.45, "share_of_its_oxygens_on_Hf": 0.36}, "Ra": {"effective_coordination_number": 6.76, "oxygen_bond_angstrom": 2.804, "share_of_its_oxygens_on_Si": 0.37, "share_of_its_oxygens_on_Hf": 0.53}}, "Si_O_Si_bridges": 44, "oxygens_on_one_Si": 8, "O_O_bonds": 0}, "structure_from_the_learned_potentials": {"cell_angstrom": [10.5, 10.5, 29.0], "elements": "O O O O O O Si O O O O O Si Si O O Si O O Si O O Si Si O O O Si O Si Si O O O O O Si O O O Si O O Si Si Si O Si Si Si Si Si O O Si Si O O O O O Si O O Si O O O O O O O Hf O Hf Hf O Hf Hf Hf O Hf O O O O O O O Hf Hf O Hf Hf O O O O Hf O O O Hf O O O O Hf O O O O O Hf O O O Hf Hf Hf O Hf O O O Hf Hf O O O O O O O O O O Hf Hf O O O Hf O O O O Ra O B Ra O O Ra O O B B O Ra O B", "tags": "110111010000111101000011111101010110011010100010111110011111100110000001211121212222122121212111212211212112111221112111122221221122122221211122111111111111111111", "positions_angstrom": [[4.588, 5.481, 10.874], [5.72, 1.377, 12.816], [5.738, 10.232, 6.117], [7.904, 8.293, 10.828], [8.961, 2.654, 15.261], [7.65, 2.362, 9.006], [6.43, 6.566, 7.346], [1.727, 8.152, 11.868], [1.25, 0.537, 7.23], [0.655, 1.933, 5.11], [3.642, 8.702, 6.556], [6.142, 5.999, 8.867], [8.701, 5.193, 11.342], [5.036, 6.712, 9.854], [10.043, 1.369, 8.929], [10.332, 9.067, 10.41], [0.728, 7.141, 7.746], [2.218, 1.823, 9.301], [9.621, 7.134, 5.2], [8.644, 1.46, 8.085], [10.139, 5.967, 7.504], [3.02, 0.403, 5.437], [7.281, 5.827, 13.677], [2.187, 0.346, 14.176], [9.649, 6.369, 10.785], [7.155, 5.611, 11.058], [0.942, 9.906, 13.762], [6.659, 8.309, 11.832], [0.461, 9.756, 5.005], [9.426, 7.973, 11.174], [0.999, 1.764, 8.267], [5.996, 4.857, 13.171], [2.16, 6.698, 7.094], [1.243, 7.389, 9.275], [8.832, 3.634, 10.937], [4.944, 6.432, 6.631], [1.363, 0.512, 5.614], [7.661, 1.186, 11.436], [6.608, 9.777, 12.484], [7.773, 0.113, 7.859], [3.278, 0.581, 9.417], [8.379, 9.39, 5.688], [3.66, 2.837, 12.807], [7.14, 9.61, 6.745], [4.124, 10.233, 6.495], [3.674, 7.267, 7.266], [1.771, 4.528, 13.68], [10.28, 2.947, 6.095], [1.406, 8.615, 10.318], [0.794, 8.354, 13.262], [4.184, 1.391, 12.26], [7.603, 2.587, 10.584], [6.154, 3.252, 10.968], [0.056, 8.493, 7.151], [9.87, 8.713, 5.698], [2.583, 3.235, 14.008], [3.27, 0.254, 12.952], [2.437, 9.747, 9.826], [9.725, 8.14, 12.769], [6.832, 7.331, 13.144], [1.677, 1.89, 14.27], [9.252, 5.818, 6.148], [8.962, 2.128, 6.633], [5.394, 7.904, 10.921], [5.861, 4.723, 11.526], [9.746, 4.379, 5.504], [3.961, 7.389, 8.861], [6.796, 8.162, 7.409], [7.65, 5.815, 6.553], [4.055, 0.388, 7.988], [0.745, 3.134, 7.41], [4.234, 1.041, 10.662], [5.179, 6.642, 22.465], [10.263, 4.462, 18.238], [5.128, 0.356, 18.568], [8.644, 5.623, 18.803], [5.178, 2.758, 23.938], [6.905, 8.335, 19.891], [3.428, 4.054, 23.568], [1.686, 0.327, 18.763], [1.679, 2.758, 23.941], [6.93, 9.305, 23.566], [10.429, 0.275, 22.18], [6.928, 2.804, 21.984], [2.081, 5.046, 16.671], [5.181, 8.01, 23.936], [5.178, 10.45, 23.99], [4.693, 8.905, 15.186], [3.426, 2.803, 21.983], [1.5, 5.738, 18.589], [3.429, 9.304, 23.566], [6.973, 9.702, 18.294], [6.926, 4.054, 23.568], [10.431, 3.029, 19.817], [5.223, 6.939, 20.244], [1.784, 4.151, 19.786], [3.429, 0.276, 22.176], [10.45, 9.7, 18.318], [8.676, 6.64, 22.466], [10.432, 8.055, 21.98], [8.681, 9.448, 20.119], [5.118, 0.351, 16.475], [10.429, 9.302, 23.567], [1.653, 1.659, 20.339], [3.43, 5.527, 22.179], [8.682, 6.917, 20.354], [6.905, 1.728, 18.317], [1.678, 6.64, 22.464], [10.474, 1.673, 18.353], [8.694, 1.661, 20.276], [5.152, 4.195, 19.926], [8.679, 8.009, 23.937], [8.678, 10.451, 23.995], [6.895, 3.053, 19.852], [3.341, 6.712, 18.46], [5.166, 9.435, 20.057], [10.429, 2.802, 21.986], [8.722, 0.39, 18.655], [10.412, 8.328, 19.871], [3.506, 2.988, 19.819], [3.37, 1.57, 18.415], [5.18, 1.391, 22.466], [3.43, 8.053, 21.982], [1.678, 5.2, 23.991], [5.178, 5.2, 23.993], [5.232, 5.724, 18.392], [1.678, 1.39, 22.468], [8.68, 2.759, 23.941], [3.356, 9.593, 18.317], [1.581, 6.905, 20.304], [8.675, 5.2, 23.994], [6.927, 5.526, 22.178], [10.326, 6.943, 18.306], [6.932, 8.055, 21.981], [1.678, 8.008, 23.935], [6.931, 0.278, 22.178], [1.679, 10.45, 23.994], [3.437, 8.231, 19.852], [10.428, 4.054, 23.57], [1.673, 9.419, 20.195], [7.039, 6.991, 18.325], [8.658, 4.172, 20.189], [8.68, 1.392, 22.469], [10.426, 5.526, 22.18], [5.189, 1.656, 20.289], [7.035, 4.448, 18.213], [5.153, 5.899, 16.448], [3.646, 6.658, 14.475], [7.602, 5.782, 15.207], [3.139, 4.191, 16.643], [10.31, 5.092, 15.202], [8.729, 0.418, 16.384], [3.447, 3.497, 15.445], [7.13, 8.436, 15.97], [3.894, 4.007, 17.781], [8.677, 5.275, 12.975], [8.935, 1.528, 15.811], [4.266, 10.048, 15.748], [1.145, 7.333, 14.406], [6.193, 3.236, 15.942], [2.914, 10.462, 15.558], [6.69, 0.615, 12.222]]}, "structure_after_r2SCAN": {"cell_angstrom": [10.5, 10.5, 29.0], "elements": "O O O O O O Si O O O O O Si Si O O Si O O Si O O Si Si O O O Si O Si Si O O O O O Si O O O Si O O Si Si Si O Si Si Si Si Si O O Si Si O O O O O Si O O Si O O O O O O O Hf O Hf Hf O Hf Hf Hf O Hf O O O O O O O Hf Hf O Hf Hf O O O O Hf O O O Hf O O O O Hf O O O O O Hf O O O Hf Hf Hf O Hf O O O Hf Hf O O O O O O O O O O Hf Hf O O O Hf O O O O Ra O B Ra O O Ra O O B B O Ra O B", "tags": "110111010000111101000011111101010110011010100010111110011111100110000001211121212222122121212111212211212112111221112111122221221122122221211122111111111111111111", "positions_angstrom": [[4.592, 5.488, 10.866], [5.727, 1.394, 12.777], [5.738, 10.232, 6.117], [7.875, 8.311, 10.741], [8.82, 2.497, 15.139], [7.663, 2.384, 8.981], [6.43, 6.566, 7.346], [1.668, 8.178, 11.851], [1.25, 0.537, 7.23], [0.655, 1.933, 5.11], [3.642, 8.702, 6.556], [6.142, 5.999, 8.867], [8.7, 5.237, 11.316], [5.037, 6.717, 9.862], [10.046, 1.364, 8.914], [10.318, 9.088, 10.296], [0.728, 7.141, 7.746], [2.221, 1.82, 9.286], [9.621, 7.134, 5.2], [8.644, 1.46, 8.085], [10.139, 5.967, 7.504], [3.02, 0.403, 5.437], [7.291, 5.863, 13.665], [2.122, 0.414, 14.098], [9.634, 6.408, 10.721], [7.151, 5.631, 11.022], [0.895, 9.954, 13.692], [6.667, 8.327, 11.799], [0.461, 9.756, 5.005], [9.403, 8.017, 11.094], [0.999, 1.764, 8.267], [6.021, 4.872, 13.157], [2.16, 6.698, 7.094], [1.255, 7.391, 9.26], [8.839, 3.673, 10.904], [4.944, 6.432, 6.631], [1.363, 0.512, 5.614], [7.675, 1.221, 11.402], [6.616, 9.805, 12.414], [7.773, 0.113, 7.859], [3.283, 0.579, 9.423], [8.379, 9.39, 5.688], [3.667, 2.864, 12.717], [7.14, 9.61, 6.745], [4.124, 10.233, 6.495], [3.674, 7.267, 7.266], [1.786, 4.581, 13.52], [10.28, 2.947, 6.095], [1.389, 8.628, 10.308], [0.711, 8.394, 13.241], [4.188, 1.406, 12.232], [7.616, 2.625, 10.568], [6.165, 3.282, 10.926], [0.056, 8.493, 7.151], [9.87, 8.713, 5.698], [2.56, 3.282, 13.894], [3.238, 0.293, 12.896], [2.433, 9.749, 9.799], [9.667, 8.247, 12.672], [6.827, 7.356, 13.107], [1.617, 1.962, 14.118], [9.252, 5.818, 6.148], [8.962, 2.128, 6.633], [5.389, 7.933, 10.89], [5.873, 4.739, 11.524], [9.746, 4.379, 5.504], [3.961, 7.389, 8.861], [6.796, 8.162, 7.409], [7.65, 5.815, 6.553], [4.055, 0.388, 7.988], [0.745, 3.134, 7.41], [4.264, 1.04, 10.629], [5.071, 6.627, 22.394], [10.164, 4.426, 18.173], [5.028, 0.324, 18.513], [8.544, 5.592, 18.746], [5.071, 2.743, 23.867], [6.799, 8.302, 19.824], [3.321, 4.039, 23.497], [1.585, 0.29, 18.697], [1.571, 2.743, 23.87], [6.822, 9.29, 23.495], [10.321, 0.26, 22.109], [6.821, 2.789, 21.913], [2.028, 4.988, 16.62], [5.074, 7.995, 23.865], [5.071, 10.435, 23.919], [4.499, 8.98, 15.018], [3.319, 2.788, 21.912], [1.406, 5.706, 18.519], [3.321, 9.289, 23.495], [6.86, 9.679, 18.264], [6.819, 4.039, 23.497], [10.332, 2.996, 19.733], [5.121, 6.917, 20.18], [1.695, 4.117, 19.695], [3.321, 0.261, 22.105], [10.356, 9.668, 18.271], [8.569, 6.625, 22.395], [10.325, 8.039, 21.908], [8.584, 9.42, 20.059], [5.03, 0.332, 16.417], [10.322, 9.287, 23.496], [1.529, 1.632, 20.267], [3.322, 5.512, 22.108], [8.588, 6.895, 20.286], [6.802, 1.701, 18.239], [1.571, 6.625, 22.393], [10.362, 1.648, 18.265], [8.588, 1.639, 20.197], [5.047, 4.172, 19.879], [8.572, 7.994, 23.866], [8.571, 10.436, 23.924], [6.796, 3.031, 19.773], [3.247, 6.662, 18.413], [5.046, 9.409, 19.994], [10.322, 2.787, 21.915], [8.612, 0.346, 18.598], [10.315, 8.293, 19.798], [3.416, 2.968, 19.754], [3.264, 1.533, 18.374], [5.072, 1.376, 22.394], [3.322, 8.038, 21.91], [1.571, 5.185, 23.92], [5.071, 5.185, 23.922], [5.152, 5.693, 18.315], [1.571, 1.375, 22.397], [8.572, 2.744, 23.87], [3.256, 9.544, 18.231], [1.474, 6.873, 20.234], [8.568, 5.185, 23.923], [6.82, 5.511, 22.107], [10.24, 6.906, 18.235], [6.825, 8.04, 21.909], [1.571, 7.993, 23.864], [6.824, 0.263, 22.107], [1.572, 10.434, 23.922], [3.335, 8.196, 19.778], [10.32, 4.039, 23.499], [1.58, 9.391, 20.128], [6.939, 6.962, 18.278], [8.565, 4.154, 20.132], [8.573, 1.376, 22.398], [10.319, 5.511, 22.109], [5.099, 1.633, 20.217], [6.936, 4.413, 18.171], [5.089, 5.904, 16.388], [3.53, 6.628, 14.417], [7.612, 5.823, 15.188], [3.099, 4.156, 16.566], [10.273, 4.957, 15.19], [8.646, 0.298, 16.333], [3.415, 3.515, 15.329], [6.903, 8.441, 15.929], [3.872, 3.936, 17.677], [8.682, 5.34, 12.936], [8.834, 1.394, 15.73], [4.141, 10.092, 15.662], [0.993, 7.358, 14.376], [6.104, 3.172, 15.894], [2.816, 10.607, 15.513], [6.698, 0.64, 12.175]]}, "run_times": ["melt and quench of 2 cells with the learned potential PET-MAD, 64 runs (162 atoms): 3,363 to 5,382 s each on 4 vCPUs (AMD EPYC).", "r²SCAN relaxation, 128 runs (162 atoms): 277 to 1,927 s each on 16 vCPUs (AMD EPYC, Intel Xeon).", "HSE06 single point, 4 runs (162 atoms): 402 to 919 s each on 16 vCPUs (AMD EPYC, Intel Xeon)."]}